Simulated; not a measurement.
{"formula": "ThPa2O6", "space_group": "P-3m1", "property": "band gap", "method": {"name": "HSE06, without phonons or spin–orbit coupling", "program": "dft", "known_error": "In our tests on four magnetic dioxides of actinides, HSE06 missed the measured gap by 0.3 eV on average."}, "notes": ["The least direct gap is taken within one spin.", "HSE06's band edges were sought on its k-mesh, at points where the ground state's bands lie at or near their edges, and where its own levels pointed to a narrower gap. So a place that symmetry doesn't fix is usually taken from those bands, and is only rough.", "HSE06 with spin–orbit coupling isn't set up here for magnets.", "Spin–orbit coupling, which is left out, splits a partly filled f shell, and may change this gap markedly.", "Coordinates of k are in the reciprocal axes of the conventional cell.", "The remaining notes are on the crystal's structure and ground state.", "Few compounds of Pa have been made, so a missing competing phase is likelier than usual.", "A partly filled 5f shell has several states in r²SCAN, and a calculation can end in one that is up to 0.1 eV per atom above the lowest, with another gap and another ranking of the magnetic orders.", "r²SCAN can give a metal moments that are too large, or that the real one lacks, and can choose the wrong order."], "caution": "Some of these results are doubtful; see the notes after them.", "values": {"band_gap_eV": 1.27, "gap_type": "indirect", "valence_top_at": "A", "conduction_bottom_at": "K", "least_direct_gap_eV": 1.55, "least_direct_gap_at": "near k = (0, 0.43, 0.01)", "band_gap_with_spin_orbit_eV": null, "sizes_of_the_largest_moments_within_atomic_spheres_μB": {"Pa": 0.79}}, "structure": {"cell": {"a": 3.894, "c": 9.544}, "sites": [["Th", "1a", 0, 0, 0], ["Pa", "2d", "1/3", "2/3", 0.336], ["O", "2c", 0, 0, 0.2564], ["O", "2d", "1/3", "2/3", 0.0883], ["O", "2d", "1/3", "2/3", 0.5804]], "relaxed_in": "r²SCAN", "starting_structure": "a calculated one from the Alexandria database"}, "ground_state": {"method": "r²SCAN", "program": "dft", "energy_above_hull_meV_per_atom": 15, "band_gap_eV": 0.0, "band_gap_with_spin_orbit_eV": 0.0, "magnetic_order": "ferromagnetic", "kind_of_order_is_decided_in_this_method": false}, "notes_on_the_results": {"notes": ["Both edges belong to the majority spin.", "HSE06's state is the lower of two that were found with the d or f orbitals filled differently, by 69 meV per atom.", "The structure was relaxed as a metal's, since r²SCAN leaves it no gap.", "The remaining notes are on the crystal's structure and ground state.", "The ground state's moments on protactinium are the spins alone, without the orbital moments that spin–orbit coupling brings. The real moments on protactinium, and their order, may be quite different, or they may vanish.", "The magnetic order is undecided, since the lowest states are too close to rank with confidence.", "r²SCAN puts the filled 5f levels of protactinium too high and the empty ones too low, which can close a gap, and then makes its magnetic order unreliable. Such salts are usually insulators, so the real crystal may well have a gap.", "Spin–orbit coupling takes the ground state's density of states at the Fermi level from 0.26 to 0.61 per eV per atom. So large a change may come from a sharp peak, and is then unreliable."]}, "run_times": {"this_property": ["HSE06 single point with band energies, 4 runs (9 atoms, 144 k-points, spin-polarised): from 5.2 min (bands at 5 k-points) to 15 min (bands at 19 k-points) on 16 vCPUs, summing to 32 min.", "PBEsol+U single point, 7 runs (9 atoms, 36 k-points, spin-polarised): 9 s to 8.7 min each on 4 vCPUs (Intel Xeon), summing to 26 min.", "PBEsol+U search for the lowest filling of the orbitals (9 atoms, 36 k-points, spin-polarised, light settings): 22 s on 4 vCPUs (Intel Xeon).", "PBEsol+U single point, with its SCF unconverged (9 atoms, 36 k-points, spin-polarised): 8.9 min on 4 vCPUs (Intel Xeon).", "Together these used 11 vCPU-hours."]}}